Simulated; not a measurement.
{"formula": "Y2Pd7Al12", "space_group": "P-6", "property": "orbital make-up of the electronic states", "method": {"name": "r²SCAN, with Löwdin's projections of the states", "program": "our DFT code", "known_error": "In our tests on 61 crystals, our DFT code and VASP agreed within 0.05 eV on a centre and 1 point on a share nine times in ten, but another choice of orbitals often changes a share by 10 to 60% of itself, and typically moves a centre by 0.1 eV, or by 0.3 for an early metal's d and 0.7 for a metal's p."}, "notes": ["Our DFT code projects the states on free atoms' orbitals, made orthogonal by Löwdin's method, and our own script averages over energy, so counts and shares are approximate.", "A shell's centre is the mean energy of the middle 80% of its filled states, over all its element's atoms, and its marks are the means around their 10% and 90% points. Its count includes its share of the bonds, so a formally empty shell has one too.", "Energies are from the Fermi level, and states are counted down to −12 eV, or −17 for Y 4d and Al 3p. A shell may have gaps between its marks, so its centre is a mean and needn't be a level. Weight in a distant band can pull a mark far out, and the centre too.", "Densities of states are of both spins, and are converged to about 5%, except beside narrow peaks and in dips. Those at the Fermi level are averaged over about 0.1 eV, so beside a steep edge they take in its tail.", "The rest of the states lies in shells that aren't named, such as most elements' outer s, or in no orbital, as between the atoms. Most metals' empty p shells aren't projected on, so their neighbours' counts and shares take in part of that weight.", "The d shell of Y is wide enough to take in part of the neighbours' states, so its weight in the filled states and at the Fermi level can be too high."], "structure": {"cell": {"a": 9.824, "c": 4.175}, "sites": [["Y", "1a", 0, 0, 0], ["Y", "1d", "1/3", "2/3", 0.5], ["Pd", "1e", "2/3", "1/3", 0], ["Pd", "3j", 0.0199, 0.4631, 0], ["Pd", "3k", 0.2445, 0.2387, 0.5], ["Al", "3j", 0.1545, 0.7675, 0], ["Al", "3j", 0.3733, 0.2034, 0], ["Al", "3k", 0.0151, 0.2815, 0.5], ["Al", "3k", 0.5448, 0.4126, 0.5]], "relaxed_in": "r²SCAN", "starting_structure": "a calculated one from the Alexandria database"}, "values": {"filled_shells": {"Y 4d": {"electrons_per_atom": 2.0, "centre_eV": -2.34, "lower_mark_eV": -6.1, "upper_mark_eV": -0.4}, "Pd 4d": {"electrons_per_atom": 9.3, "centre_eV": -4.22, "lower_mark_eV": -5.7, "upper_mark_eV": -2.7}, "Al 3p": {"electrons_per_atom": 2.2, "centre_eV": -3.71, "lower_mark_eV": -7.7, "upper_mark_eV": -0.7}}, "states_at_the_fermi_level_per_eV_per_atom": 0.2, "mean_states_per_eV_per_atom_in_ranges_from_the_fermi_level": {"−1.5 to 0 eV": 0.37, "−0.3 to 0 eV": 0.28, "0 to 0.3 eV": 0.21, "0 to 1.5 eV": 0.25}, "shares_at_the_fermi_level_percent": {"Al 3p": 48, "Y 4d": 21, "Pd 4d": 17, "the rest": 14}, "states_at_the_fermi_level_per_eV_per_atom_of_its_element": {"Y 4d": 0.46, "Pd 4d": 0.11, "Al 3p": 0.17}}, "ground_state": {"method": "r²SCAN", "program": "our DFT code", "energy_above_hull_meV_per_atom": 31, "magnetic_order": "none"}, "notes_on_the_results": {"notes": ["Within 1.5 eV of the Fermi level the density of states, per eV and atom and averaged over about 0.1 eV, is highest (0.46) at the upper end of that range. Within 1.5 eV of the Fermi level it is lowest (0.16) at +1.25 eV."]}, "run_times": {"this_property": ["Our DFT code, r²SCAN single point with density of states (21 atoms, 144 k-points, 1,024-point k-mesh for the density of states): 54 s on 16 vCPUs (AMD EPYC)."]}}